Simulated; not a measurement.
{"material": "amorphous Mg₄₄Al₃₄B₁₄Si₈ oxide", "nominal_atomic_percent": {"Al": 14.66, "B": 6.03, "Mg": 18.97, "O": 56.9, "Si": 3.45}, "how_its_cells_were_made": "The learned potential PET-MAD-S 1.6 cooled 6 melts of about 100 atoms (starting temperature 3300 to 3600 K) at 92 to 100 K/ps, with its pressure corrected to DFT's, to 45% of their starting temperature, and then to 300 K in a few ps. VASP, in r²SCAN+rVV10 without spin, then relaxed each glass's atoms and volume at 0 K. Springs kept the hot anions from pairing. So fast a quench leaves more disorder than a real glass has, and the composition may really crystallise or unmix.", "cell": "Number 4 of 6. One cell's values scatter about the glass's.", "atoms_in_the_cell": {"Al": 14, "B": 6, "Mg": 19, "O": 57, "Si": 4}, "structure": {"method": "A learned potential's quench, last relaxed in r²SCAN+rVV10 by our DFT code.", "cubic_cell_side_angstrom": 10.341, "positions_angstrom": {"Al": [[9.32, 2.59, 4.89], [6.4, 2.65, 5.29], [8.34, 3.71, 7.49], [0.66, 0.71, 6.72], [5.52, 4.64, 7.19], [4.83, 6.77, 9.17], [0.14, 8.72, 4.61], [8.97, 8.36, 6.81], [7.62, 1.07, 8.36], [6.68, 7.83, 1.15], [7.73, 7.95, 3.65], [5.56, 2.81, 2.15], [8.4, 2.09, 1.82], [7.82, 0.32, 5.85]], "B": [[3.95, 8.47, 0.62], [1.59, 3.31, 5.67], [9.11, 4.32, 0.62], [2.21, 2.32, 8.48], [6.98, 6.76, 5.82], [10.16, 8.96, 8.82]], "Mg": [[5.77, 0.08, 3.25], [9.99, 6.0, 8.74], [6.34, 5.53, 3.81], [0.52, 3.84, 2.8], [6.79, 4.72, 10.23], [2.97, 0.42, 5.09], [1.78, 7.66, 10.04], [3.5, 3.24, 10.22], [9.72, 5.58, 5.39], [3.74, 4.42, 4.35], [2.3, 0.19, 9.74], [2.41, 5.12, 7.7], [5.07, 1.57, 7.67], [9.29, 9.38, 1.1], [1.59, 8.08, 6.94], [2.59, 9.24, 2.75], [10.27, 2.18, 9.91], [7.22, 8.14, 8.72], [6.58, 0.1, 0.57]], "O": [[4.31, 5.39, 8.24], [4.37, 0.05, 6.56], [1.87, 1.99, 6.02], [9.47, 1.2, 5.92], [0.75, 6.92, 1.11], [5.0, 3.21, 6.29], [3.68, 7.23, 0.06], [0.39, 3.61, 5.07], [5.11, 3.79, 0.78], [1.97, 3.61, 8.83], [6.82, 4.21, 8.26], [9.33, 7.88, 8.63], [4.29, 6.34, 4.0], [2.48, 3.36, 3.04], [7.98, 3.71, 1.21], [3.46, 1.81, 8.74], [5.18, 8.9, 0.96], [0.05, 9.55, 7.6], [8.83, 5.29, 10.09], [9.6, 4.87, 7.25], [9.51, 8.16, 2.93], [0.05, 5.64, 3.4], [9.38, 2.44, 3.2], [0.45, 9.31, 9.96], [6.18, 0.94, 9.27], [2.84, 9.24, 0.83], [9.19, 0.97, 0.75], [1.31, 9.76, 5.55], [7.7, 8.87, 0.11], [2.76, 9.16, 8.27], [8.68, 9.18, 5.1], [6.05, 5.7, 5.92], [8.84, 2.33, 8.55], [7.88, 9.81, 7.49], [6.92, 1.65, 6.85], [2.06, 0.68, 3.27], [1.16, 1.38, 8.42], [6.99, 6.71, 2.43], [1.44, 7.94, 3.55], [4.16, 9.17, 3.91], [6.8, 1.05, 4.56], [6.32, 6.67, 10.04], [7.97, 6.47, 4.77], [5.73, 3.64, 3.74], [6.16, 7.95, 5.01], [7.57, 7.26, 6.98], [2.45, 4.35, 5.88], [5.22, 8.25, 8.23], [1.48, 6.67, 8.36], [10.33, 7.46, 5.91], [10.33, 3.72, 0.85], [2.35, 1.83, 0.82], [6.74, 1.53, 1.91], [7.12, 9.21, 2.55], [4.35, 1.55, 2.62], [7.99, 3.53, 5.59], [3.64, 7.9, 6.15]], "Si": [[4.54, 7.77, 4.71], [0.39, 7.01, 2.64], [4.09, 9.02, 7.34], [2.74, 1.86, 2.41]]}}, "density": {"method": "The volume that VASP's r²SCAN+rVV10 gave after the learned potential's quench.", "known_error": "It was 4% from the measured density (root mean square) in 45 oxide glasses and dense films.", "g_per_cm3": 2.9}, "thermal_conductivity": {"method": "Calculated by the harmonic theory of Allen and Feldman, in r²SCAN+rVV10 without spin, by our plane-wave PAW DFT code. That relaxed the cell's atoms again at its volume, to 0.003 eV/Å, and found its force constants by perturbation theory, at 500 eV and Γ. They were interpolated to 4×4×4 wavevectors, with the long-ranged forces of the Born charges. A mode's diffusivity sums its couplings to the others by the heat flux, and we gave that sum's delta function a Gaussian's standard deviation of 1.4 meV, which is four spacings of the lower half of the modes. The modes have Bose–Einstein statistics, and the structure is frozen at every temperature. Anharmonicity, the long free paths of sound waves, any electrons' heat and a film's interfaces are left out.", "known_error": "It usually reads low, and it failed its check on films. For about 55 bulk oxide glasses at room temperature, it gave a median 0.8 of the measured value, and 0.65 to 1.1 for eight in ten. About a quarter of those were measured as diffusivities, which we multiplied by our own heat capacities. For 19 oxide and nitride films the median was 0.8 too, but that range was 0.5 to 1.6, and it predicted the changes between one laboratory's films no better than assuming none. In–Zn and In–Ga–Zn oxides read 0.45 to 0.75, and no oxide of Hf or Zr could be checked. Other temperatures are nearly unchecked, and the cold values can be much lower still, as Si₃N₄'s was at 100 K.", "at_300_k_w_per_m_k": 1.14, "along_x_y_and_z_at_300_k_w_per_m_k": [1.11, 1.11, 1.22], "by_temperature_w_per_m_k": {"100 K": 0.51, "150 K": 0.762, "200 K": 0.938, "250 K": 1.06, "300 K": 1.14, "400 K": 1.25, "500 K": 1.31, "600 K": 1.35}}, "dielectric_response": {"method": "Perturbation theory in r²SCAN+rVV10 by our DFT code, on a shifted 2×2×2 mesh, with the ions' part from the harmonic modes at Γ. One soft mode can dominate that part in a cell.", "known_error": "These weren't themselves checked against measurements. In 356 oxide cells both constants were a median 2% above those of a method in VASP, whose static constant erred by about 25% against measured oxides. That one was 1.6 to 1.8 times too high for five of nine films with much La or Zr, and only 0.4 to 0.6 of the four highest measured constants, those of Nb₂O₅, SrTa₂O₆, LaLuO₃ and a bismuth borate.", "electronic_dielectric_constant": 2.68, "static_dielectric_constant": 7.67, "mean_born_charges_e": {"Al": 2.64, "B": 2.06, "Mg": 2.03, "O": -1.75, "Si": 2.95}}, "run_times": ["r²SCAN+rVV10 relaxation, perturbation theory with a field and Allen–Feldman sums in our DFT code (100 atoms): 413 s on 16 vCPUs (AMD EPYC)."]}